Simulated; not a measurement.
{"formula": "Sc4RhAl3", "space_group": "P4/mmm", "property": "optical response and colour of a metal", "method": {"name": "r²SCAN", "program": "dft", "known_error": "In our tests on 21 metals, its reflectance near 633 nm missed the measured one by 4 percentage points in the median, but by 19 to 28 in copper, TiN and AuAl₂, and in an earlier test by 38 in VN."}, "notes": ["The spectrum is that of independent particles, without local fields or spin–orbit coupling. The free electrons' damping isn't calculated, but taken as 0.1 eV. The transitions between bands are smeared by 0.1 eV, and their lifetimes, which would smooth peaks and dips, are left out.", "A reflectance is a flat surface's at normal incidence, and the colour is that of its mirror reflection in daylight. They and ε are means over polarisations. The film is free-standing and has that mean ε, and the sunlight is AM1.5G. The sphere is far smaller than the wavelength, and a value for a range is a mean over photon energy.", "The lowest plasmon is taken as the first energy at which ε₁ rises through zero with an ε₂ under 2, or under 5 if that zero is sharp. The strongest peak of energy loss can lie far higher. Over 8 eV ε₁ often grazes zero, so the plasmon can be many eV wide, and another zero could have counted. Its energy hasn't been tested against measurement."], "values": {"unscreened_plasma_energy_of_free_electrons_eV": 3.54, "least_unscreened_plasma_energy_over_polarisations_eV": 2.79, "polarisation_of_plasmon_and_onset": "across c", "lowest_plasmon_eV": 14.22, "interband_onset_eV": null, "reflectance_percent": {"450 nm": 49, "550 nm": 58, "633 nm": 60, "650 nm": 60}, "permittivity_at_633_nm": {"ε1": -1.6, "ε2": 28}, "interband_ε2": {"0.5 eV": 25, "0.75 eV": 17, "1 eV": 16, "1.25 eV": 21, "1.5 eV": 33, "2 eV": 27, "3 eV": 13, "5 eV": 7.5}, "plasmonic_quality_−ε1/ε2_at_633_nm": 0.06, "colour_CIELAB": {"L*": 81, "a*": -1, "b*": 7, "C*": 8}, "sunlight_absorbed_by_an_opaque_piece_percent": 45, "daylight_through_a_10_nm_film_percent": 20, "width_of_hyperbolic_range_eV": 0.0, "absorption_of_a_small_sphere_in_water_um2_per_um3": {"400 to 700 nm": 15, "700 to 1350 nm": 3.7}, "mean_interband_ε2_from_800_to_2500_nm": 21}, "structure": {"cell": {"a": 3.336, "c": 13.323}, "sites": [["Sc", "2g", 0, 0, 0.1133], ["Sc", "2g", 0, 0, 0.3706], ["Rh", "1c", 0.5, 0.5, 0], ["Al", "1d", 0.5, 0.5, 0.5], ["Al", "2h", 0.5, 0.5, 0.2415]], "relaxed_in": "r²SCAN", "starting_structure": "a calculated one from the Alexandria database"}, "ground_state": {"method": "r²SCAN", "program": "dft", "energy_above_hull_meV_per_atom": 28, "magnetic_order": "none"}, "notes_on_the_results": {"notes": ["The free electrons' plasma energy is 3.54 eV (3.9 across c and 2.8 along c). The plasmon is given for light polarised across c, where the crystal conducts best. That polarisation's ε₁ first rises through zero at 0.89 eV, but with an ε₂ of 15 that is too damped to count as a plasmon. The lowest zero that is sharp, or has little loss, is the plasmon at 14.22 eV.", "Up to 8 eV, the mean ε₂ of the transitions between bands has a local peak of 35 at 1.6 eV. For light polarised across c, the ε₂ of the transitions between bands is already over 1 at 0.3 eV, the lowest energy that is looked at, so no onset is given. A clear window, in which it stays under 1 just above the plasmon, is looked for only where the plasmon lies under 5 eV.", "At 633 nm, depending on the polarisation, it reflects 59% across c and 62% along c, a contrast of 3 points.", "The absorption of a small sphere of it in water has no strong, clear peak between 0.5 and 5 eV, but rises to 69 μm² per μm³ by 5 eV. The sphere's plasmon needs ε₁ near −3.5 and a small ε₂.", "From 0.61 eV to 0.89 eV, ε₁ is negative for one polarisation and positive for another, and that is the widest of several such stretches. But to count as hyperbolic it has to be larger in size than ε₂ in both, and no such range is 0.05 eV wide. Within that stretch it comes nearest at 0.71 eV, where ε is −12 + 23i across c and 10 + 17i along c."]}, "run_times": {"this_property": ["r²SCAN single point with independent-particle optics (8 atoms, 392 k-points, 107 bands, k·p interpolation between the k-points): 65 s on 4 vCPUs (AMD EPYC)."]}}